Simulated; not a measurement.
{"formula": "Ca2LuSbO6", "space_group": "R-3", "property": "Bader charges", "method": {"name": "r²SCAN, with Bader's analysis of the density", "program": "our DFT code", "known_error": "In our tests on over 100 crystals, our DFT code's and VASP's mean charges of an element differed by 0.01 e in the median, and by about 0.3 e at most, in perchlorates, where our DFT code's match a calculation with all the electrons."}, "notes": ["A Bader charge is not an oxidation state: in a salt it's usually smaller, and in an alloy it also counts how the atoms share the space.", "Our own script averages the atoms' charges, and gives any maximum of the density on a bond between two like atoms of a non-metal or metalloid to those atoms.", "The values leave out spin–orbit coupling.", "The remaining notes are on the crystal's structure and ground state.", "The gap in r²SCAN is typically 20 to 30% too narrow, by our tests.", "With spin–orbit coupling a gap in r²SCAN is usually too narrow, so it needn't be nearer the real one than the gap without."], "structure": {"cell": {"a": 5.711, "c": 13.85}, "sites": [["Ca", "6c", 0, 0, 0.2668], ["Lu", "3a", 0, 0, 0], ["Sb", "3b", 0, 0, 0.5], ["O", "18f", 0.0273, 0.4177, 0.2506]], "relaxed_in": "r²SCAN", "starting_structure": "a calculated one, made by putting other elements into a structure from the Materials Project or the Crystallography Open Database and relaxing it with the learned potential PET-OMat"}, "values": {"mean_charges_e": {"Ca": 1.61, "Lu": 2.2, "Sb": 3.07, "O": -1.41}, "mean_basin_volumes_Å3": {"Ca": 12.3, "Lu": 11.6, "Sb": 8.7, "O": 14.3}}, "ground_state": {"method": "r²SCAN", "program": "our DFT code", "energy_above_hull_meV_per_atom": 27, "magnetic_order": "none"}, "notes_on_the_results": {"notes": ["The remaining notes are on the crystal's structure and ground state.", "The crystal lies 27 meV per atom above another structure of this formula, one from our own calculations in space group P2_1/c."]}, "run_times": {"this_property": ["Our DFT code, r²SCAN single point with Bader charges (10 atoms, 7×7×7 k-mesh): 19 s on 4 vCPUs (Intel Xeon)."]}}